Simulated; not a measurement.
{"subject": "SnO₂ with As on 2.08% of the Sn sites (5.7×10²⁰ cm⁻³)", "series": ["Dopants on 2.08% of the Sn sites of SnO₂ (5.7×10²⁰ cm⁻³)", "As on Sn in SnO₂"], "host": {"name": "SnO₂", "space_group": "P4_2/mnm", "conventional_vectors_ang": {"a": [4.759, 0.0, 0.0], "b": [0.0, 4.759, 0.0], "c": [0.0, 0.0, 3.201]}, "about": "Its lattice was relaxed beforehand in our DFT code, with r²SCAN.", "conduction_edge_at": "Γ", "valence_edge_at": "Γ"}, "cell": {"about": "One neutral dopant in a periodic cell with the undoped lattice, so the dopants form an ordered array, all of them substitutional, with no pairs, clusters or compensating defects. It doesn't show whether so much can be dissolved, or how much of it would be active in a real sample. In particular, one neutral dopant can't form a negative DX centre by taking another's electron.", "formula": "Sn47O96As", "nearest_dopants_apart_ang": 13.5, "vectors_ang": [[-9.519, 9.519, 0.0], [-9.519, -9.519, 0.0], [9.519, 0.0, 9.603]]}, "structure": {"method": "r²SCAN in VASP 6.6.1 (our patched build), on a k-mesh of 3×3×3, through Γ, with our own optimiser. PBEsol first relaxed 6 starts with no symmetry in a cell of 72 atoms: the dopant on its site, with its neighbours moved out or in, with a bond broken in either of two ways, and shaken. r²SCAN then relaxed the lowest few there, each with the symmetry that it nearly had, and the best once more with no symmetry and a bond stretched. The lowest, and up to three others that might be lower at this concentration, were then relaxed in this cell. A form with less symmetry is taken only if it's lower by about 0.03 eV. In r²SCAN, a dopant whose valence differs from the replaced atom's began with a moment, and unless one is given lost it, or was lower without it. A hybrid's own relaxation, which wasn't run, might trap a carrier that this leaves free.", "site": "Sn site, beside 6 O", "point_group": "mmm", "keeps_the_site's_symmetry": true, "dopant's_move_ang": 0.0, "bonds_ang": ["O 1.891", "O 1.891", "O 1.891", "O 1.891", "O 1.905", "O 1.905"], "the_replaced_atom's_bonds_ang": ["O 2.058", "O 2.058", "O 2.067", "O 2.067", "O 2.067", "O 2.067"], "atoms_near_the_dopant_ang": ["As 0.000 0.000 0.000", "O -0.872 0.872 -1.434", "O -0.872 0.872 1.434", "O 0.872 -0.872 -1.434", "O 0.872 -0.872 1.434", "O 1.347 1.347 0.000", "O -1.347 -1.347 0.000", "Sn 0.000 0.000 3.160", "Sn 0.000 0.000 -3.160", "O -3.322 1.463 0.000", "O -1.463 3.322 0.000", "O 1.463 -3.322 0.000", "O 3.322 -1.463 0.000", "Sn 2.357 2.357 1.597", "Sn -2.357 -2.357 1.597", "Sn -2.357 -2.357 -1.597", "Sn 2.357 2.357 -1.597", "Sn -2.377 2.377 -1.580", "Sn -2.377 2.377 1.580", "Sn 2.377 -2.377 -1.580", "Sn 2.377 -2.377 1.580", "O 1.443 1.443 3.193", "O -1.443 -1.443 3.193", "O -1.443 -1.443 -3.193", "O 1.443 1.443 -3.193"]}, "lattice_strain": {"method": "r²SCAN in VASP 6.6.1 (our patched build): the doped cell's stress, less the undoped cell's and corrected for the plane waves' cutoff and the forces left on its atoms, over the host's stiffness. This is the strain that would free the cell, to first order, averaged over the dopant's orientations. It includes the free carriers' own effect. The bands below are at the undoped lattice, and the gap's further change is the undoped host's under this strain, in r²SCAN.", "known_error": "Against measured lattices, for 17 dopants in Si, Ge, diamond, GaAs, GaSb and two oxides, the median error in the strain over the dopants' density was 0.25 Å³, or 9%, with every sign right, which passed our check. In those oxides, Nb's in SrTiO₃ was 1% too large, and Sn's in In₂O₃ 37% too small. It has no layered host.", "mean_linear_strain_percent": -0.051, "by_axis_percent": {"across c": -0.046, "along c": -0.061}, "linear_strain_over_the_dopants'_density_ang3": -0.89, "gap's_further_change_eV": 0.018}, "bands": {"method": "Each method is a self-consistent run in VASP 6.6.1 (our patched build) on the structure above, with a Gaussian smearing of 0.08 eV and no spin–orbit coupling. Our own script unfolds its orbitals by projecting them on the host's Bloch states. A doped cell's band edge is where most of the weight of the host's edge state has gone, so the dopant's own states may lie in the gap beyond it. Where the dopant splits degenerate states, an edge or valley is the mean of those that fold onto one k-point of the cell. Changes are from the same cell with no dopant, and an edge's own shift is against the mean potential at the cores of the host's atoms beyond the dopant's neighbours. A share on an atom is that of the weight within all the atoms' spheres. Carriers count as free where over half of their orbital (or 35%, if that gives a whole number of them) lies on the host's few states nearest the edge, or nearly all on its nearest dozen, and the edge itself holds some. Two filled orbitals that share one such state evenly count as one. The plane waves reach 430 eV, with the PAW files As_GW, O_GW and Sn_d. The undoped host's Fermi surface for that many carriers comes from fine k-meshes of its primitive cell, in the same method, at 0 K, and gives the rigid bands' values. The unfolded band's shift and slope at one pair of k-points then give the values with the dopant, and those with the same carriers in a uniform background in its place. Those points lie away from the array's Bragg planes, on HSE06's surface for the nearest of 0.5, 1, 2 or 3 carriers in the cell. An ordered array also slows an orbital just by mixing in the host's states that it folds nearby, as a random alloy wouldn't. So the slope is divided by that which the same mixture of up to 14 of the nearest would have in the rigid bands. The Fermi level and the edges keep the array's repulsion between those states, except among nearly level ones, whose mean is taken. The optical mass is ne²/ε₀ωp², with ωp unscreened, so a measured plasma edge lies lower by about √ε∞. It has no enhancement by phonons. None of these functionals has the carriers' dynamical screening, which narrows a real doped crystal's gap, and only the hybrid has part of their exchange. The absorption edge is the lowest vertical transition that the carriers don't block, whether or not it's allowed, with no excitons or band tails. The band that holds no carriers is taken to shift as its edge does. The array folds host states near the conduction edge onto each other, and the dopant's self-consistent potential mixes them. The scattering potential is the root-mean-square matrix element between those that first become nearly level, about 1.07 eV from the edge and 0.57 Å⁻¹ apart, times the cell's volume. Where a second band is nearly level at the same wavevector, the mean includes the element with it too, which may be zero by symmetry. In the Born approximation the rate of scattering between them goes as its square. It isn't a mobility, and says nothing of scattering between other states. It's left out where the dopant mixes them strongly with further levels.", "known_error": "The masses missed our check against measured plasma energies: for 10 pairs of host and dopant, HSE06's median error was 32%, and the meta-GGAs' 19 to 34%. In HSE06, Mo in In₂O₃ got no mass, and counts as a miss. P in Ge was within 1%, Sn in In₂O₃ about 10% too light, C in GaAs 45% too heavy, and Nb in SrTiO₃ 65% too light. Two labs' masses for Al in ZnO themselves differ by a factor of 1.8. The rise of the absorption edge, or of the Fermi level over the valence edge, missed our check: for 10 donors in oxides and GaN, HSE06's was always above the measured one, by a median of 0.24 eV, or 82%, and the meta-GGAs' by 0.23 to 0.29 eV. It had the right order in 39 of the 41 pairs of one lab's samples that differ by over 0.05 eV. The gap's narrowing by carriers missed our check: for Si in β-Ga₂O₃ and Zn in GaAs, HSE06 gave only about 12% of that inferred from measurements, and the meta-GGAs about 5%. In our tests on F in ZnO and Al in Si, a cutoff of 620 eV with finer grids moved the meta-GGAs' change of gap, Fermi level and mass by at most 1%. For Al in 54 atoms of Si, a finer k-mesh moved HSE06's by 3%, 1% and under 1%. The array's shape matters. For 147 dopants in two shapes of cell, scaled to one concentration, r²SCAN's change of gap differed by a median of 0.012 eV (28% of it), and for one in ten by over 0.04 eV, or more than its own size. Between two shapes of cell, for 120 donors and acceptors in r²SCAN, the dopant's effect on the Fermi level differed by a median of 0.006 eV (2% of its depth), and for one in ten by over 0.04 eV (9%). Its effect on the mass differed by under 4% of the mass for nine in ten.", "r²SCAN, a meta-GGA": {"k_mesh": "3×3×3, through Γ", "spin": "It was run without spin.", "outcome": "Each dopant gives 1 free electron to the host's conduction band, or 5.7×10²⁰ cm⁻³.", "undoped_gap_eV": 1.787, "gap_change_eV": -0.178, "conduction_edge": {"shift_eV": -0.18, "weight_kept_percent": 94, "on_the_dopant_percent": 3.9}, "valence_edge": {"shift_eV": -0.002, "weight_kept_percent": 99, "on_the_dopant_percent": 0.0}, "free_electrons": {"with_the_dopant": {"fermi_level_above_the_conduction_edge_eV": 0.857, "fermi_level_above_the_valence_edge_eV": 2.466, "absorption_edge's_rise_eV": 0.806, "optical_mass_in_electron_masses": 0.36, "unscreened_plasma_energy_eV": 1.48}, "undoped_in_a_uniform_background": {"gap_change_eV": -0.003, "fermi_level_above_the_conduction_edge_eV": 0.9, "absorption_edge's_rise_eV": 1.024, "optical_mass_in_electron_masses": 0.343, "unscreened_plasma_energy_eV": 1.52}, "undoped_with_rigid_bands": {"fermi_level_above_the_conduction_edge_eV": 0.899, "absorption_edge's_rise_eV": 1.025, "optical_mass_in_electron_masses": 0.344, "optical_mass_by_axis": {"across c": 0.369, "along c": 0.303}, "unscreened_plasma_energy_eV": 1.52, "states_at_the_fermi_level_per_eV_cm3": 1.2e+21}, "rigid_bands'_change_with_spin_orbit_coupling": {"fermi_level's_depth_eV": -0.001, "optical_mass_percent": 0}}, "band_at_the_fermi_surface": {"slope_over_the_undoped_band's": 0.96, "with_only_the_seven_nearest_put_down_to_the_array": 0.95, "with_the_array's_own_slowing": 0.87, "weight_kept_percent": 82, "on_the_dopant_percent": 7.4, "mostly_in_its_shell": "s", "on_the_replaced_atom_when_undoped_percent": 1.1}, "scattering_potential_for_electrons_eV_ang3": 220.0}, "TASK, a meta-GGA made for band gaps": {"k_mesh": "3×3×3, through Γ", "spin": "It was run without spin.", "outcome": "Each dopant gives 1 free electron to the host's conduction band, or 5.7×10²⁰ cm⁻³.", "undoped_gap_eV": 2.654, "gap_change_eV": -0.216, "conduction_edge": {"shift_eV": -0.215, "weight_kept_percent": 92, "on_the_dopant_percent": 5.0, "split_between": [{"shift_eV": -0.215, "weight_percent": 91}, {"shift_eV": 1.518, "weight_percent": 7}]}, "valence_edge": {"shift_eV": 0.002, "weight_kept_percent": 99, "on_the_dopant_percent": 0.0}, "free_electrons": {"with_the_dopant": {"fermi_level_above_the_conduction_edge_eV": 0.759, "fermi_level_above_the_valence_edge_eV": 3.197, "absorption_edge's_rise_eV": 0.671, "optical_mass_in_electron_masses": 0.386, "unscreened_plasma_energy_eV": 1.43}, "undoped_in_a_uniform_background": {"gap_change_eV": -0.01, "fermi_level_above_the_conduction_edge_eV": 0.829, "absorption_edge's_rise_eV": 0.948, "optical_mass_in_electron_masses": 0.357, "unscreened_plasma_energy_eV": 1.49}, "undoped_with_rigid_bands": {"fermi_level_above_the_conduction_edge_eV": 0.827, "absorption_edge's_rise_eV": 0.955, "optical_mass_in_electron_masses": 0.358, "optical_mass_by_axis": {"across c": 0.383, "along c": 0.316}, "unscreened_plasma_energy_eV": 1.49, "states_at_the_fermi_level_per_eV_cm3": 1.2e+21}}, "band_at_the_fermi_surface": {"slope_over_the_undoped_band's": 0.93, "with_only_the_seven_nearest_put_down_to_the_array": 0.92, "with_the_array's_own_slowing": 0.8, "weight_kept_percent": 75, "on_the_dopant_percent": 10.0, "mostly_in_its_shell": "s", "on_the_replaced_atom_when_undoped_percent": 1.2}, "scattering_potential_for_electrons_eV_ang3": 290.0}, "LAK, a meta-GGA made for gaps and bonding": {"k_mesh": "3×3×3, through Γ", "spin": "It was run without spin.", "outcome": "Each dopant gives 1 free electron to the host's conduction band, or 5.7×10²⁰ cm⁻³.", "undoped_gap_eV": 2.185, "gap_change_eV": -0.191, "conduction_edge": {"shift_eV": -0.191, "weight_kept_percent": 93, "on_the_dopant_percent": 4.2}, "valence_edge": {"shift_eV": -0.001, "weight_kept_percent": 99, "on_the_dopant_percent": 0.0}, "free_electrons": {"with_the_dopant": {"fermi_level_above_the_conduction_edge_eV": 0.81, "fermi_level_above_the_valence_edge_eV": 2.805, "absorption_edge's_rise_eV": 0.747, "optical_mass_in_electron_masses": 0.37, "unscreened_plasma_energy_eV": 1.46}, "undoped_in_a_uniform_background": {"gap_change_eV": -0.001, "fermi_level_above_the_conduction_edge_eV": 0.862, "absorption_edge's_rise_eV": 0.989, "optical_mass_in_electron_masses": 0.35, "unscreened_plasma_energy_eV": 1.5}, "undoped_with_rigid_bands": {"fermi_level_above_the_conduction_edge_eV": 0.861, "absorption_edge's_rise_eV": 0.988, "optical_mass_in_electron_masses": 0.35, "optical_mass_by_axis": {"across c": 0.376, "along c": 0.308}, "unscreened_plasma_energy_eV": 1.5, "states_at_the_fermi_level_per_eV_cm3": 1.2e+21}}, "band_at_the_fermi_surface": {"slope_over_the_undoped_band's": 0.95, "with_only_the_seven_nearest_put_down_to_the_array": 0.94, "with_the_array's_own_slowing": 0.85, "weight_kept_percent": 80, "on_the_dopant_percent": 8.3, "mostly_in_its_shell": "s", "on_the_replaced_atom_when_undoped_percent": 1.2}, "scattering_potential_for_electrons_eV_ang3": 250.0}, "no_result": {"HSE06": "It wasn't run in this cell."}, "agreement": "The methods agree on the number of free carriers. At the undoped lattice the gap narrows in r²SCAN, TASK and LAK. Against the rigid bands', the optical mass changes by no more than 8% in r²SCAN, TASK and LAK."}, "run_times": ["PBEsol relaxation of a doped cell in VASP, 6 runs (72 atoms): 323 to 710 s each on 8 vCPUs (AMD EPYC, Intel Xeon).", "r²SCAN relaxation of a doped cell in VASP, 3 runs (72 to 144 atoms): 559 to 7,274 s each on 32 vCPUs (AMD EPYC).", "r²SCAN bands of the doped cell in VASP (144 atoms): 2,726 s on 32 vCPUs (AMD EPYC).", "r²SCAN bands of the undoped cell in VASP (144 atoms): 1,412 s on 32 vCPUs (AMD EPYC).", "r²SCAN bands of the undoped cell with carriers in a uniform background in VASP (144 atoms): 1,826 s on 32 vCPUs (AMD EPYC).", "TASK bands of the doped cell in VASP (144 atoms): 2,644 s on 32 vCPUs (AMD EPYC).", "TASK bands of the undoped cell in VASP (144 atoms): 2,735 s on 32 vCPUs (Intel Xeon).", "TASK bands of the undoped cell with carriers in a uniform background in VASP (144 atoms): 1,745 s on 32 vCPUs (AMD EPYC).", "LAK bands of the doped cell in VASP (144 atoms): 3,049 s on 32 vCPUs (AMD EPYC).", "LAK bands of the undoped cell in VASP (144 atoms): 1,776 s on 32 vCPUs (Intel Xeon).", "LAK bands of the undoped cell with carriers in a uniform background in VASP (144 atoms): 1,556 s on 32 vCPUs (AMD EPYC).", "r²SCAN stress of the doped cell in VASP (144 atoms): 3,439 s on 32 vCPUs (AMD EPYC).", "r²SCAN stress of the undoped cell in VASP (144 atoms): 2,495 s on 32 vCPUs (Intel Xeon)."]}